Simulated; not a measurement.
{"formula": "BaRuAs", "space_group": "P4/nmm", "property": "plasma frequency and Fermi velocity", "method": {"name": "r²SCAN+rVV10", "program": "The DFT code and BoltzTraP2 26.3.1", "known_error": "In our tests on 28 metals, its plasma frequencies missed the measured ones by 13% in the median and were mostly too high, most of all in the magnets Fe and FeSn, at 1.7 and 2.6 times the measured."}, "notes": ["BoltzTraP2 interpolated the bands from 765 irreducible k-points. The sums over the Fermi surface are at 300 K, without spin–orbit coupling. The plasma frequency is Drude's, unscreened. All electrons are taken to have one mean free path λ, which isn't calculated. Correlations that make electrons heavier are left out."], "structure": {"origin_choice": 2, "cell": {"a": 4.18, "c": 9.796}, "sites": [["Ba", "2c", 0.25, 0.25, 0.2884], ["Ru", "2a", 0.75, 0.25, 0], ["As", "2c", 0.25, 0.25, 0.8728]], "relaxed_in": "r²SCAN+rVV10", "starting_structure": "a calculated one from the Alexandria database"}, "values": {"plasma_frequency_eV": 2.32, "rms_fermi_velocity_1e5_m_per_s": 3.03, "resistivity_times_mean_free_path_1e-16_ohm_m2": 30.0, "lowest_plasma_frequency_eV": 1.86, "highest_plasma_frequency_eV": 2.51, "resistivity_times_mean_free_path_along_best_axis_1e-16_ohm_m2": 26.1, "resistivity_times_mean_free_path_along_worst_axis_1e-16_ohm_m2": 42.9}, "ground_state": {"method": "r²SCAN+rVV10", "program": "dft", "energy_above_hull_meV_per_atom": 150, "magnetic_order": "none"}, "notes_on_the_results": {"notes": ["The plasma frequency is 2.51 eV in the ab plane and 1.86 along c, with a root mean square of 2.32. On their own k-mesh, these sums have 0.64 states per eV and atom at the Fermi level.", "The resistivity times λ is 26.1 × 10⁻¹⁶ Ω m² in the ab plane and 42.9 along c, with a harmonic mean of 30.0."]}, "run_times": {"this_property": ["r²SCAN+rVV10 single point with band energies (6 atoms, 256 k-points, bands at 56 k-points): 13 s on 4 vCPUs (Intel Xeon).", "r²SCAN+rVV10 single point with band energies, 6 runs (6 atoms, 256 k-points): from 6 s (bands at 312 k-points) to 16 s (bands at 320 k-points) on 16 vCPUs, summing to 62 s.", "BoltzTraP2, band interpolation and Boltzmann transport, 4 runs (6 atoms, 5 bands): from 2 s (56 irreducible k-points) to 5 s (765 irreducible k-points) on 4 vCPUs (Intel Xeon), summing to 12 s.", "Together these used 18 vCPU-minutes."]}}